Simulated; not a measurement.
{"formula": "Nb2MnIr5", "space_group": "Amm2", "property": "Bader charges", "method": {"name": "r²SCAN, with Bader's analysis of the density", "program": "our DFT code", "known_error": "In our tests on over 100 crystals, our DFT code's and VASP's mean charges of an element differed by 0.01 e in the median, and by about 0.3 e at most, in perchlorates, where our DFT code's match a calculation with all the electrons."}, "notes": ["Sites are numbered by element in the order of the structure's list, and are given only where an element's atoms differ by 0.05 e or more.", "A Bader charge is not an oxidation state: in a salt it's usually smaller, and in an alloy it also counts how the atoms share the space.", "Our own script averages the atoms' charges, and gives any maximum of the density on a bond between two like atoms of a non-metal or metalloid to those atoms.", "Electrons between the atoms, as in an electride, count as an atom's unless the density has a maximum there.", "The values leave out spin–orbit coupling.", "The remaining notes are on the crystal's structure and ground state.", "r²SCAN can give a metal moments that are too large, or that the real one lacks, and can choose the wrong order."], "structure": {"cell": {"a": 4.456, "b": 5.581, "c": 9.536}, "sites": [["Nb", "2a", 0, 0, 0], ["Nb", "2b", 0.5, 0, 0.3291], ["Mn", "2a", 0, 0, 0.5119], ["Ir", "2b", 0.5, 0, 0.8282], ["Ir", "4d", 0, 0.2451, 0.7517], ["Ir", "4e", 0.5, 0.2441, 0.5793]], "relaxed_in": "r²SCAN", "starting_structure": "a calculated one from the Open Quantum Materials Database"}, "values": {"mean_charges_e": {"Nb": 1.55, "Mn": 0.72, "Ir": -0.77}, "charges_of_unlike_sites_e": {"Ir1": -0.53, "Ir2": -0.8, "Ir3": -0.85}, "mean_basin_volumes_Å3": {"Nb": 11.6, "Mn": 10.2, "Ir": 17.0}}, "ground_state": {"method": "r²SCAN", "program": "our DFT code", "energy_above_hull_meV_per_atom": 7, "magnetic_order": "antiferromagnetic"}, "run_times": {"this_property": ["Our DFT code, r²SCAN single point with Bader charges (16 atoms, 360 k-points, spin-polarised): 84 s on 16 vCPUs (AMD EPYC)."]}}